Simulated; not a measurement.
{"material": "amorphous MgAl₂O₄", "defect": "interstitial Cu", "method": "These results are calculated by density functional theory, in the hybrid HSE06 unless a key names another functional. The film is modelled by 6 periodic cells, with no surface, which were chosen from 8 for a low energy and a wide gap. First the learned potential PET-MAD-S 1.6 quenched them from the melt at about 60 K/ps, with springs to keep hot anions from pairing. r²SCAN then aged each by keeping whichever of over 100 local disturbances lowered it, and r²SCAN+rVV10 relaxed it to zero stress. Plain r²SCAN then relaxed its atoms once more. Each site is a random hollow of a cell. The film only relaxes about the defect, and isn't melted or annealed with it, so an impurity that was there during growth may be bonded otherwise. The search can move the defect by a bond or more, and to another place at each charge. Our plane-wave PAW DFT code relaxed each charge at fixed volume and spin, first in r²SCAN (500 eV) from distorted starts and from the neighbouring charges' structures, and then in HSE06 (450 eV) from the best of those, at the k-point (¼, ¼, ¼), with Γ too for the band edges. Spin–orbit coupling and zero-point motion are left out. Charged cells have Kumagai and Oba's correction, and vertical levels that of Gake et al., both in our own code, with the film's dielectric constants from perturbation theory in r²SCAN, at Γ in one to three of its cells.", "known_error": "In our tests, mostly on vacancies, H and main-group guests in oxides and nitrides, a site's thermodynamic level in HSE06 moved by 0.05 eV in VASP at the same structures (root mean square), by 0.2 in a cell four times as large, and by 0.2 with 60% more starts, which moved a mean of six sites by 0.1. Most hardly moved, and a few by 1 eV or more. Those starts moved HSE06's vertical levels by 0.4 eV, and formation energies in both HSE06 and r²SCAN by 0.2, apart from two sites in Si₃N₄. Where we compared them, HSE06's gaps of such cells lay from about 1.5 eV under measured ones (SiO₂ and AlN) to about 1 over (Nb₂O₅), so whether a level near an edge is in a real film's gap isn't settled.", "check_against_measurements": "In HSE06, eleven vertical levels in amorphous oxides were 0.9 eV from measured absorption, photoemission and detrapping energies (root mean square), which misses our bar of 0.6, though an absorption also has the attraction that these leave out. The error in a change was 1.2 eV, against 2.1 for predicting none. HSE06's thermodynamic levels in two silicate glasses failed against redox potentials in melts: under 80% of pairs were in order, and changes were worse than predicting none. A melt compensates each charge and these cells don't, and the errors follow the defect's charge, by about 1 eV for each unit.", "definitions": "A level is the Fermi level at which two relaxed charges are equal in energy, whatever barrier lies between them. A vertical level keeps the atoms of its first charge, and has no attraction between electron and hole. Each method's edges are its own highest filled and lowest empty levels of the same cell with nothing added. They can be tail states, and they and the film's own traps can lie on the miscoordinated atoms that a fast quench leaves. U is the level at which a charge gains an electron less that at which it loses one. It is given only at sites where every carrier is on or beside the defect, and the spin on the Cu changes in both steps with no bond between anions made or broken, so its mean needn't be the difference of the mean levels. A carrier counts as spread if under about half of it lies in a sphere of 15 atoms' volume. So small a cell can't hold a shallow, hydrogen-like state. A state with no unpaired electron is spin-restricted. Each method has its own state of each charge, which is the lowest that it found, except that one with a spread carrier has to be 0.7 eV lower to count, and one with a carrier trapped elsewhere 0.5 eV. Charges that weren't tried can be lower, as the film itself can trap further carriers. A bond is any contact within 0.45 Å of the covalent radii's sum that no third atom bridges at over 80°. Formation energies have the Fermi level at the method's own valence edge, and exchange atoms with fcc Cu. They leave out what the glass itself gained, where undoing the defect shows a gain. If the Cu held all the change, its formal valence would be the charge. An atom's spin or share is that in its Voronoi cell.", "charges_tried": ["+3", "+2", "+1", "0", "−1"], "site": "1 of 6", "place_angstrom": [0.69, 1.32, 1.54], "the_host_cells_atoms_by_number_of_bonds_in_r2scan": {"Al": {"4": 15, "5": 14, "6": 1}, "Mg": {"4": 8, "5": 6, "6": 1}, "O": {"2": 1, "3": 34, "4": 25}}, "structure_before_relaxing_made_from_the_r2scan_host": {"lattice_angstrom": [[10.447, 0.019, -0.04], [0.021, 10.266, 0.181], [-0.04, 0.179, 10.483]], "positions_angstrom": {"Al1": [1.26, 9.81, 3.85], "Al2": [0.5, 5.47, 6.06], "Al3": [0.88, 9.59, 0.73], "Al4": [9.5, 1.02, 5.87], "Al5": [7.28, 7.59, 9.92], "Al6": [8.82, 6.41, 8.09], "Al7": [5.81, 3.59, 3.94], "Al8": [3.01, 1.25, 1.59], "Al9": [2.69, 9.31, 6.82], "Al10": [2.61, 4.46, 4.42], "Al11": [8.78, 2.96, 1.05], "Al12": [8.59, 1.31, 3.38], "Al13": [6.08, 1.05, 8.55], "Al14": [-0.02, 8.35, 6.32], "Al15": [10.11, 1.51, 8.99], "Al16": [6.67, 5.59, 6.21], "Al17": [2.53, 4.34, 1.5], "Al18": [4.44, 6.99, 9.82], "Al19": [10.18, 4.74, 2.85], "Al20": [4.85, 5.85, 2.76], "Al21": [2.59, 7.57, 1.63], "Al22": [6.97, 7.8, 2.28], "Al23": [10.04, 7.88, 3.13], "Al24": [8.16, 9.79, 7.99], "Al25": [4.93, 3.29, 6.98], "Al26": [8.31, 9.95, 0.69], "Al27": [6.52, 5.01, 0.51], "Al28": [3.02, 1.26, 8.93], "Al29": [1.56, 2.87, 6.96], "Al30": [5.95, 0.3, 2.87], "Mg31": [8.68, 3.75, 5.47], "Mg32": [3.55, 6.3, 6.71], "Mg33": [9.9, 6.55, 0.6], "Mg34": [7.75, 8.5, 5.01], "Mg35": [5.0, 9.57, 0.45], "Mg36": [0.29, 4.43, 9.39], "Mg37": [1.4, 7.34, 9.02], "Mg38": [5.56, 8.5, 7.25], "Mg39": [3.33, 4.59, 9.17], "Mg40": [4.09, 8.54, 4.29], "Mg41": [5.49, 2.54, 1.22], "Mg42": [0.75, 2.35, 4.04], "Mg43": [7.63, 3.83, 8.84], "Mg44": [6.4, 1.0, 5.35], "Mg45": [3.48, 1.31, 4.71], "O46": [8.1, 4.94, 7.19], "O47": [8.33, 7.61, 3.38], "O48": [6.29, 2.11, 3.04], "O49": [1.29, 7.9, 0.38], "O50": [3.16, 6.56, 8.63], "O51": [5.9, 4.55, 2.19], "O52": [6.51, 10.25, 7.29], "O53": [3.9, 7.97, 0.52], "O54": [0.26, 6.43, 2.46], "O55": [2.41, 2.96, 5.32], "O56": [3.41, 2.98, 7.92], "O57": [8.26, 8.09, 8.47], "O58": [1.31, 1.8, 8.44], "O59": [5.7, 8.05, 9.17], "O60": [10.15, 0.65, 4.17], "O61": [3.54, 2.92, 1.36], "O62": [8.13, 1.91, 5.16], "O63": [8.53, 8.11, 0.65], "O64": [0.98, 4.48, 7.48], "O65": [10.07, 4.85, 4.65], "O66": [2.24, 0.46, 0.18], "O67": [4.96, 10.26, 4.51], "O68": [8.47, 1.17, 1.51], "O69": [6.98, 4.56, 4.82], "O70": [6.47, 6.74, 0.97], "O71": [3.47, 0.06, 7.75], "O72": [7.61, 5.84, 9.54], "O73": [6.65, 9.45, 1.67], "O74": [9.95, 10.44, 10.28], "O75": [6.72, 7.32, 6.18], "O76": [9.02, 9.45, 6.33], "O77": [9.4, 4.67, 1.2], "O78": [1.54, 4.07, 2.99], "O79": [4.29, 4.69, 4.03], "O80": [7.11, 3.31, 0.3], "O81": [9.12, 1.01, 7.67], "O82": [9.45, 2.94, 2.91], "O83": [1.84, 4.65, 10.42], "O84": [4.72, 1.17, 9.65], "O85": [0.08, 2.43, 6.05], "O86": [3.9, 8.13, 6.25], "O87": [7.34, 0.18, 9.45], "O88": [1.24, 8.59, 7.5], "O89": [9.44, 2.98, 9.72], "O90": [2.2, 10.16, 5.4], "O91": [4.61, 0.6, 1.73], "O92": [6.28, 2.67, 7.94], "O93": [7.46, 10.18, 4.02], "O94": [10.21, 6.29, 9.2], "O95": [5.47, 7.4, 3.31], "O96": [2.14, 5.79, 5.45], "O97": [2.59, 8.63, 3.02], "O98": [5.09, 2.52, 5.4], "O99": [3.23, 5.92, 1.98], "O100": [0.41, 8.31, 4.65], "O101": [2.06, 1.15, 3.04], "O102": [4.9, 5.28, 10.12], "O103": [0.18, 9.35, 2.34], "O104": [5.09, 5.05, 6.88], "O105": [9.89, 6.76, 6.63], "Cu106": [0.69, 1.32, 1.54]}}, "gap_in_hse06_ev": 5.34, "gap_in_r2scan_ev": 4.27, "levels": [{"charges": "+3/+2", "above_valence_edge_in_hse06_ev": -0.05, "below_conduction_edge_in_hse06_ev": 5.39, "above_valence_edge_in_r2scan_ev": -0.76, "notes_on_hse06": ["Here it lies below the valence edge, so charge +3 is at best metastable.", "Here the spin changes on the atoms beside the Cu, and hardly on the Cu itself."]}, {"charges": "+2/+1", "above_valence_edge_in_hse06_ev": 1.73, "below_conduction_edge_in_hse06_ev": 3.61, "above_valence_edge_in_r2scan_ev": 0.9}, {"charges": "+1/0", "above_valence_edge_in_hse06_ev": 4.32, "below_conduction_edge_in_hse06_ev": 1.02, "above_valence_edge_in_r2scan_ev": 3.41}, {"charges": "0/−1", "above_valence_edge_in_hse06_ev": 4.3, "below_conduction_edge_in_hse06_ev": 1.04, "above_valence_edge_in_r2scan_ev": 3.32}, {"charges": "+1/−1", "above_valence_edge_in_hse06_ev": 4.31, "below_conduction_edge_in_hse06_ev": 1.03, "above_valence_edge_in_r2scan_ev": 3.36}], "vertical_levels": [{"from_charge": "+3", "to_charge": "+2", "above_valence_edge_in_hse06_ev": 1.9, "below_conduction_edge_in_hse06_ev": 3.44}, {"from_charge": "+2", "to_charge": "+1", "above_valence_edge_in_hse06_ev": 3.47, "below_conduction_edge_in_hse06_ev": 1.87}, {"from_charge": "+1", "to_charge": "+2", "above_valence_edge_in_hse06_ev": 0.09, "below_conduction_edge_in_hse06_ev": 5.25}, {"from_charge": "0", "to_charge": "+1", "above_valence_edge_in_hse06_ev": 2.69, "below_conduction_edge_in_hse06_ev": 2.65}, {"from_charge": "0", "to_charge": "−1", "above_valence_edge_in_hse06_ev": 5.56, "below_conduction_edge_in_hse06_ev": -0.22, "notes_on_hse06": ["Here it lies within the conduction band."]}, {"from_charge": "−1", "to_charge": "0", "above_valence_edge_in_hse06_ev": 2.71, "below_conduction_edge_in_hse06_ev": 2.63}], "u_by_charge_in_hse06_ev": {"+1": 2.58, "0": -0.01}, "states_in_hse06": [{"charge": "+3", "unpaired_electrons": 2, "carriers": "on or beside the defect", "formation_energy_in_r2scan_ev": -0.09, "correction_included_in_hse06_ev": 2.42, "bonds_of_the_added_Cu": "O at 1.91, O at 1.93, O at 1.97, O at 2.05, O at 2.22 Å", "atoms_with_most_spin": [{"atom": "Cu106", "spin": 0.69}, {"atom": "O60", "spin": 0.62, "from_the_added_atom_angstrom": 2.2, "bonds": "Al at 1.92, Al at 1.97, Cu at 2.22, Mg at 2.23 Å"}, {"atom": "O82", "spin": 0.42, "from_the_added_atom_angstrom": 2.0, "bonds": "Al at 1.89, Cu at 1.97, Mg at 2.04, Al at 2.20 Å"}], "other_minima": [{"uncorrected_energy_over_this_in_hse06_ev": 0.25, "unpaired_electrons": 0}, {"uncorrected_energy_over_this_in_hse06_ev": 0.41, "unpaired_electrons": 0}], "unpaired_electrons_tried_in_either_method": [0, 2], "starts": {"HSE06": 3, "r²SCAN": 19}, "largest_force_ev_per_angstrom": 0.03, "relaxed_positions_of_atoms_that_moved_over_0.15_angstrom": {"Al1": [1.44, 9.59, 3.71], "Al3": [0.96, 9.48, 0.56], "Al11": [8.61, 2.93, 0.78], "Al12": [8.26, 1.47, 3.54], "Mg31": [8.6, 3.85, 5.58], "Mg33": [9.69, 6.28, 0.58], "Mg36": [0.36, 4.32, 9.27], "Mg41": [5.44, 2.63, 1.34], "Mg42": [0.97, 2.24, 4.27], "Mg45": [3.61, 1.26, 5.27], "O48": [6.48, 2.14, 3.09], "O58": [1.29, 1.97, 8.61], "O60": [9.92, 0.61, 4.14], "O62": [8.11, 1.99, 5.31], "O71": [3.25, 0.53, 7.27], "O72": [7.7, 5.8, 9.7], "O77": [9.29, 4.39, 1.46], "O80": [6.97, 3.27, 0.22], "O82": [9.72, 2.59, 3.15], "O84": [4.65, 0.97, 9.49], "O85": [0.3, 2.12, 6.12], "O90": [2.2, 10.14, 5.19], "O101": [1.72, 1.06, 2.73], "Cu106": [-0.08, 1.1, 2.06]}}, {"charge": "+2", "unpaired_electrons": 1, "carriers": "on or beside the defect", "lowest_of_the_charges_tried_at_fermi_levels": "below 1.73 eV", "formation_energy_in_r2scan_ev": -0.85, "correction_included_in_hse06_ev": 1.28, "bonds_of_the_added_Cu": "O at 1.90, O at 1.93, O at 2.03, O at 2.03, O at 2.24 Å", "atoms_with_most_spin": [{"atom": "Cu106", "spin": 0.69}], "unpaired_electrons_tried_in_either_method": [1], "starts": {"HSE06": 2, "r²SCAN": 11}, "largest_force_ev_per_angstrom": 0.036, "relaxed_positions_of_atoms_that_moved_over_0.15_angstrom": {"Al3": [0.95, 9.5, 0.57], "Al12": [8.35, 1.4, 3.49], "Mg41": [5.46, 2.65, 1.34], "Mg42": [0.8, 2.34, 4.19], "Mg45": [3.59, 1.27, 5.26], "O48": [6.46, 2.12, 3.08], "O58": [1.29, 1.93, 8.52], "O66": [2.3, 0.38, 0.07], "O71": [3.29, 0.5, 7.27], "O77": [9.26, 4.73, 1.31], "O82": [9.55, 2.81, 2.77], "O84": [4.65, 0.94, 9.47], "O90": [2.23, 10.11, 5.2], "O101": [1.7, 1.12, 2.7], "Cu106": [-0.1, 1.11, 2.01]}}, {"charge": "+1", "unpaired_electrons": 0, "carriers": "on or beside the defect", "lowest_of_the_charges_tried_at_fermi_levels": "above 1.73 eV and below 4.31 eV", "formation_energy_in_r2scan_ev": 0.05, "correction_included_in_hse06_ev": 0.41, "bonds_of_the_added_Cu": "O at 1.95, O at 2.02, O at 2.34, O at 2.37, Al at 2.58 Å", "unpaired_electrons_tried_in_either_method": [0, 2], "starts": {"HSE06": 1, "r²SCAN": 11}, "largest_force_ev_per_angstrom": 0.017, "relaxed_positions_of_atoms_that_moved_over_0.15_angstrom": {"Al12": [8.47, 1.39, 3.45], "Mg41": [5.46, 2.67, 1.35], "Mg45": [3.59, 1.26, 5.24], "O66": [2.31, 0.36, 0.07], "O71": [3.28, 0.49, 7.25], "O84": [4.65, 0.91, 9.45], "O90": [2.24, 10.08, 5.17], "O101": [1.77, 1.13, 2.72], "Cu106": [0.09, 1.32, 1.75]}}, {"charge": "0", "unpaired_electrons": 1, "carriers": "on or beside the defect", "formation_energy_in_r2scan_ev": 3.45, "bonds_of_the_added_Cu": "O at 2.06, O at 2.25, Al at 2.47, Al at 2.90 Å", "atoms_with_most_spin": [{"atom": "Cu106", "spin": 0.4}], "unpaired_electrons_tried_in_either_method": [1], "starts": {"HSE06": 1, "r²SCAN": 17}, "largest_force_ev_per_angstrom": 0.022, "relaxed_positions_of_atoms_that_moved_over_0.15_angstrom": {"Al11": [8.7, 2.95, 0.87], "Mg41": [5.45, 2.68, 1.35], "Mg42": [0.83, 2.28, 4.18], "Mg45": [3.59, 1.24, 5.2], "O58": [1.29, 1.95, 8.56], "O66": [2.34, 0.32, 0.07], "O71": [3.23, 0.51, 7.25], "O77": [9.19, 4.62, 1.32], "O82": [9.55, 2.89, 3.12], "O83": [1.79, 4.83, 10.43], "O84": [4.65, 0.9, 9.43], "O89": [9.27, 3.06, 9.55], "O90": [2.28, 10.02, 5.17], "O101": [1.84, 1.1, 2.8], "Cu106": [0.41, 1.94, 1.58]}}, {"charge": "−1", "unpaired_electrons": 0, "carriers": "on or beside the defect", "lowest_of_the_charges_tried_at_fermi_levels": "above 4.31 eV", "formation_energy_in_r2scan_ev": 6.77, "correction_included_in_hse06_ev": -0.03, "bonds_of_the_added_Cu": "Al at 2.49, Al at 2.53, Al at 2.71, Al at 2.74, Mg at 2.83, Al at 2.95, Mg at 3.08 Å", "unpaired_electrons_tried_in_either_method": [0], "starts": {"HSE06": 1, "r²SCAN": 17}, "largest_force_ev_per_angstrom": 0.027, "relaxed_positions_of_atoms_that_moved_over_0.15_angstrom": {"Al17": [2.38, 4.33, 1.47], "Mg37": [1.44, 7.2, 9.08], "O66": [2.38, 0.32, 0.14], "O77": [9.22, 4.73, 1.28], "O82": [9.33, 3.0, 3.03], "O83": [1.88, 5.01, 10.37], "O89": [9.3, 3.06, 9.52], "Cu106": [0.7, 2.24, 0.93]}}]}